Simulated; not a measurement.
{"formula": "In7AlAs8", "space_group": "F-43m", "property": "point defect", "of": {"defect": "interstitial As"}, "method": {"name": "r²SCAN+rVV10 supercell at one k-point, searched from several starting structures in PBEsol, corrected for its size, and set against HSE06's band edges", "program": "VASP 6.6.1, with our DFT code for the band edges and the permittivity, and pydefect 0.10.1 for the correction", "known_error": "This sort of defect wasn't checked systematically, but donors' levels deeper than 0.1 eV were 0.4 eV from measured ones on average, and anion vacancies' 0.6 eV; formation energies were 0.5 eV off for Schottky and Frenkel pairs, nearly all in halides, and a like calculation of neutral oxygen vacancies was 0.8 eV off."}, "notes": ["Charges from +3 to −3 were calculated, in a supercell of 64 atoms whose images lie 12.1 Å apart. There, at one mean-value k-point, away from Γ, VASP relaxed 23 defect structures with PBEsol, and then, with r²SCAN+rVV10, the best at each charge that the defect held. A relaxation stops, often at its first step in the second functional, once it is predicted to gain under 4 meV more in the first or 8 meV in the second, and that gain is counted. One that runs out of steps may have up to 50 meV left. The size correction (after Kumagai and Oba) uses a static permittivity of 13.7, from our DFT code's perturbation theory with r²SCAN. That functional gives this crystal a direct gap of only 0.43 eV, so the permittivity is a rough one, from a coarse k-mesh that avoids the points of high symmetry."], "caution": "Some of these results are doubtful; see the notes after them.", "structure": {"cell": {"a": 12.055}, "sites": [["In", "4a", 0, 0, 0], ["In", "24g", 0.0007, 0.25, 0.25], ["Al", "4b", 0.5, 0.5, 0.5], ["As", "16e", 0.3804, 0.3804, 0.3804], ["As", "16e", 0.875, 0.875, 0.875]], "relaxed_in": "r²SCAN+rVV10", "starting_structure": "an ordered model of a disordered alloy, made by putting other elements into a structure from the Materials Project or the Crystallography Open Database and relaxing it with the learned potential PET-OMat"}, "values": {"host_band_gap_eV": 0.69, "stable_charges": [3, 2, 1, 0], "transition_levels": [{"charges": "+3/+2", "above_valence_band_eV": 0.02, "below_conduction_band_eV": 0.67}, {"charges": "+2/+1", "above_valence_band_eV": 0.07, "below_conduction_band_eV": 0.62}, {"charges": "+1/0", "above_valence_band_eV": 0.24, "below_conduction_band_eV": 0.46}], "formation_energy_with_fermi_level_at_valence_band_top_eV": {"+3": 2.16, "+2": 2.18, "+1": 2.25, "0": 2.49, "-1": 3.4}, "formation_energy_with_fermi_level_in_mid_gap_eV": 2.49, "growth_for_these_energies": {"favours_the_defect": "most", "chemical_potentials_from_elements_at_0_K_eV": {"As": 0.0}, "in_equilibrium_with": ["the phases into which the crystal would decompose, in its place", "elemental As"]}, "opposite_growth": {"chemical_potentials_from_elements_at_0_K_eV": {"As": -0.72}, "in_equilibrium_with": ["the phases into which the crystal would decompose, in its place", "elemental In", "solid InAlAs₂ from Alexandria"], "adds_to_formation_energy_eV": 0.72}, "unpaired_electrons": {"+3": 0, "+2": 1, "+1": 0, "0": 1}}, "ground_state": {"method": "r²SCAN+rVV10", "program": "our DFT code", "energy_above_hull_meV_per_atom": 8, "magnetic_order": "none"}, "notes_on_the_results": {"notes": ["Aligned by the mean electrostatic potential, HSE06's valence-band top lies 0.15 eV below r²SCAN+rVV10's, and its conduction-band bottom 0.14 eV above r²SCAN+rVV10's, whose gap is 0.40 eV with the supercell's settings. Unless it is said below, a deep level stays put while those edges move, so its depth changes by that edge's shift.", "No negative state was found to be stable in the gap (though the crossing (0/−1) lies only 0.22 eV inside the conduction band).", "At a charge of 0, with one unpaired electron and 66% of the atoms' spin on two As, it has 1 Al at 2.38 Å, 1 As at 2.45 Å and 2 In at 2.93 Å, and one As atom has moved 1.4 Å away from it. At a charge of +1, it has 3 As at 2.51 to 2.58 Å and 3 In at 2.78 to 2.86 Å. At a charge of +2, with one unpaired electron and 52% of the atoms' spin on one As, it has 4 As at 2.55 to 3.10 Å and 3 In at 2.95 to 2.98 Å. At a charge of +3, it has 4 As at 2.59 Å.", "These energies put the crystal 8 meV per atom above its competing phases of other formulas, which is within the functional's error, so it is taken as level with them, which narrows the chemical potentials' range or fixes them.", "At a charge of +1 the defect can capture an electron from the conduction-band bottom, which frees 0.46 eV. Its luminescence isn't settled, since with the atoms held the charge of 0 didn't stay on the defect, so these numbers are only for information. The atoms then rearrange, by 40.3 amu^½ Å in mass-weighted distance, and give 1.19 eV to phonons, which is more than that, so it gives off no light. Of that relaxation, 0.02 eV is the correction for the cell's size, mostly for the ions' polarisation beyond it. The motion and its forces are only those within the cell. An atom moves by 1.5 Å or more, so that distance is too long if a like site lies nearer. By the forces that set off that motion, the phonons' mean energy is 4 meV, and so the Huang–Rhys factor is 340. The two states' parabolas cross 0.11 eV up, which is the classical barrier to capture without light. Any error in HSE06's gap passes into these energies.", "That near the valence-band top, and at so high a charge, (+3/+2) and (+2/+1) may not lie in the gap at all, given the error of the correction for the cell's size.", "These numbers aren't settled, and are only for information. With the Fermi level at the valence-band top, the formation energy came out at 7.61 eV at a charge of −3.", "With the Fermi level at the valence-band top, the formation energy is 6.06 eV at a charge of −2. By these runs that charge is never stable, and in a larger cell the defect may not keep it.", "The level (+3/+2) lies inside r²SCAN's own valence band, and would leave the gap if it moved with that edge to HSE06's. The level (+2/+1) lies inside r²SCAN's own valence band, and would leave the gap if it moved with that edge to HSE06's. The charges +2 and +1 are stable by 0.08 eV at most, which is within this method's error, so they may not all be stable. Each charge's spin was chosen in PBEsol, at a k-point that splits degenerate levels, so a higher one may be the true one. Only its likeliest places were calculated, so a lower one may have been missed. Only the nearest neighbours are listed, so longer bonds may be left out.", "The remaining notes are on the crystal's structure and ground state.", "In r²SCAN+rVV10, a gap as narrow as this crystal's is often half the real one, or less."]}, "run_times": {"this_property": ["Our DFT code, r²SCAN single point, 2 runs (16 atoms): 6 s (3×3×3 k-mesh) and 12 s (5×5×5 k-mesh) on 4 vCPUs (AMD EPYC).", "Our DFT code, r²SCAN single point with band energies (16 atoms, 4×4×4 k-mesh, bands at 32 k-points): 15 s on 16 vCPUs (AMD EPYC).", "Our DFT code, r²SCAN single point with band energies, 2 runs (16 atoms, 4×4×4 k-mesh): 10 s (bands at 2 k-points) and 15 s (bands at 4 k-points) on 4 vCPUs (AMD EPYC).", "Our DFT code, HSE06 single point (16 atoms, 4×4×4 k-mesh): 91 s on 16 vCPUs (AMD EPYC).", "Our DFT code, r²SCAN DFPT permittivity and Born charges with their ground state (16 atoms, 3×3×3 k-mesh): 1.9 min on 16 vCPUs (AMD EPYC).", "Our DFT code, r²SCAN DFPT Γ-point phonons with their ground state (16 atoms, 3×3×3 k-mesh): 11 min on 16 vCPUs (AMD EPYC).", "pydefect, finite-size charge corrections, 28 runs: 2 to 3 s each on 4 vCPUs, summing to 73 s.", "Its runs, timed or not, include those on the perfect crystal, and any on an element, but not those behind its hull of competing phases."]}}